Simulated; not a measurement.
{"formula": "ZrTaGa", "space_group": "P4/nmm", "property": "Bader charges", "method": {"name": "r²SCAN, with Bader's analysis of the density", "program": "our DFT code", "known_error": "In our tests on over 100 crystals, our DFT code's and VASP's mean charges of an element differed by 0.01 e in the median, and by about 0.3 e at most, in perchlorates, where our DFT code's match a calculation with all the electrons."}, "notes": ["A Bader charge is not an oxidation state: in a salt it's usually smaller, and in an alloy it also counts how the atoms share the space.", "Our own script averages the atoms' charges, and gives any maximum of the density on a bond between two like atoms of a non-metal or metalloid to those atoms.", "Electrons between the atoms, as in an electride, count as an atom's unless the density has a maximum there.", "The values leave out spin–orbit coupling."], "structure": {"origin_choice": 2, "cell": {"a": 3.883, "c": 7.548}, "sites": [["Zr", "2c", 0.25, 0.25, 0.354], ["Ta", "2a", 0.75, 0.25, 0], ["Ga", "2c", 0.25, 0.25, 0.7337]], "relaxed_in": "r²SCAN", "starting_structure": "a calculated one from the Alexandria database"}, "values": {"mean_charges_e": {"Zr": 1.38, "Ta": 0.15, "Ga": -1.53}, "mean_basin_volumes_Å3": {"Zr": 16.4, "Ta": 18.3, "Ga": 22.2}}, "ground_state": {"method": "r²SCAN", "program": "our DFT code", "energy_above_hull_meV_per_atom": 26, "magnetic_order": "none"}, "run_times": {"this_property": ["Our DFT code, r²SCAN single point with Bader charges (6 atoms, 810 k-points): 29 s on 4 vCPUs (Intel Xeon)."]}}